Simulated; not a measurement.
{"material": "β-Al₀.₅Ga₁.₅O₃/β-Al₀.₇₅In₀.₂₅GaO₃ on β-Al₀.₅Ga₁.₅O₃(−201)", "family": "junctions of β-Ga₂O₃'s alloys", "design": {"substrate": "beta-Al0.5Ga1.5O3", "face": "-201", "first": "beta-Al0.5Ga1.5O3", "second": "beta-Al0.75In0.25GaO3"}, "junction": "β-Al₀.₅Ga₁.₅O₃/β-Al₀.₇₅In₀.₂₅GaO₃ on β-Al₀.₅Ga₁.₅O₃(−201)", "structure": "β-gallia", "substrate": "β-Al₀.₅Ga₁.₅O₃", "face": "(−201)", "method": {"program": "dft", "version": "0.2.0 for most permittivities and relaxations of superlattices", "settings": "PAW at 520 eV. Each layer is relaxed in r²SCAN as a strained bulk crystal. Its band edges are those of a dielectric-dependent hybrid, which is PBE0 with its share of exact exchange set once to the inverse of the layer's electronic permittivity in r²SCAN. r²SCAN adds the shifts from a finer k-mesh and from spin–orbit coupling. The potentials at the atoms of an r²SCAN superlattice line up the two layers, whose middles are held while the interfaces relax, and the barriers are the mean of its two interfaces'."}, "check_against_measurements": {"summary": "The barrier for electrons was compared with 10 measured junctions of β-(Al,Ga)₂O₃ on β-Ga₂O₃ (Bhuiyan et al., 2020, 2021 and 2023; Wakabayashi et al., 2018), each a valence offset from photoemission plus measured gaps, with up to 52% Al, which was rounded to eighths. Its mean error was 0.07 eV in a value and 0.12 eV in a change between two junctions, but nine of the ten come from one laboratory and are uncertain by 0.15 to 0.2 eV, and four are on (100), which isn't offered here since its calculated value depends by up to 0.2 eV on where the alloy's cell is cut. The barrier for holes, on which the type of alignment rests, failed its check, and the face's effect, alloys with In or more Al, other substrates and the gaps are unchecked.", "properties": {"barrier for electrons": {"bar": "met", "least_change_taken_as_resolved": "0.2 eV"}}, "failed": {"barrier for holes": "an error in a change of 0.133 eV, against a bar of 0.06 and 0.125 for predicting no change"}}, "warnings": "An alloy is one small ordered cell, the interfaces are undoped, and the atoms don't vibrate. Whether a layer could be grown, or would relax its strain, separate or take another structure, is untested.", "definitions": "The barrier for electrons is the second layer's conduction edge less the first's, and that for holes is the first's valence edge less the second's. Of the four methods, the last is the result, and the only one that the check against measurements speaks of. The substrate only sets the lattice in the plane. Strain is positive under tension, against a lattice that in an alloy is interpolated linearly between calculated ones.", "barriers_from_the_first_layer_into_the_second_eV": {"r²SCAN": {"electrons": 0.164, "holes": -0.153}, "HSE06": {"electrons": 0.136, "holes": -0.148}, "dielectric-dependent hybrid": {"electrons": 0.156, "holes": -0.108}, "that hybrid with spin–orbit coupling": {"electrons": 0.157, "holes": -0.108}}, "calculated_alignment": "staggered (type II)", "layers": [{"material": "β-Al₀.₅Ga₁.₅O₃", "is_an_ordered_model_of_an_alloy": true, "strains_along_the_cell_vectors_in_the_plane_percent": [0.0, 0.0], "principal_strains_in_the_plane_percent": [0.0, 0.0], "strain_along_the_growth_percent": -0.04, "mean_bonds_A": {"Al–O": 1.941, "Ga–O": 1.99, "Ga–O in tetrahedra": 1.843}, "electronic_permittivity_r2scan": 3.56, "share_of_exact_exchange": 0.281, "orbitals_of_the_edges_r2scan": {"valence": {"O 2p": 0.984, "Ga 3d": 0.011}, "conduction": {"O 2s": 0.307, "O 2p": 0.046, "Al 3s": 0.075, "Ga 4s": 0.559, "Ga 4p": 0.012}}, "gap_eV": {"r²SCAN": 3.37, "HSE06": 4.502, "dielectric-dependent hybrid": 5.553, "that hybrid with spin–orbit coupling": 5.554}, "structure_before_relaxing_A": {"symbols": ["O", "O", "O", "O", "O", "O", "O", "O", "O", "O", "O", "O", "Al", "Ga", "Al", "Ga", "Ga", "Ga", "Ga", "Ga"], "cell": [[14.598322, 0.0, 0.0], [0.0, 3.007, 0.0], [3.398324, 0.0, 4.651937]], "positions": [[3.262946, 0.0, 1.00947], [10.562107, 1.5035, 1.00947], [12.93723, 0.0, 1.023426], [5.638069, 1.5035, 1.023426], [8.141324, 0.0, 1.232763], [15.440485, 1.5035, 1.232763], [9.855323, 0.0, 3.419173], [2.556162, 1.5035, 3.419173], [5.059416, 0.0, 3.62851], [12.358577, 1.5035, 3.62851], [14.7337, 0.0, 3.642466], [7.434539, 1.5035, 3.642466], [4.983819, 0.0, 0.027912], [12.28298, 1.5035, 0.027912], [13.012827, 0.0, 4.624025], [5.713666, 1.5035, 4.624025], [14.592828, 0.0, 1.790996], [7.293667, 1.5035, 1.790996], [3.403818, 0.0, 2.860941], [10.702979, 1.5035, 2.860941]]}, "structure_after_relaxing_A": {"symbols": ["O", "O", "O", "O", "O", "O", "O", "O", "O", "O", "O", "O", "Al", "Ga", "Al", "Ga", "Ga", "Ga", "Ga", "Ga"], "cell": [[14.598322, 0.0, 0.0], [0.0, 3.007, 0.0], [3.409314, 0.0, 4.650172]], "positions": [[3.338374, 0.0, 0.98453], [10.512331, 1.5035, 1.007306], [12.917642, -0.0, 1.042019], [5.651701, 1.5035, 0.962062], [8.175895, 0.0, 1.195284], [15.456874, 1.5035, 1.225825], [9.831742, -0.0, 3.454888], [2.550763, 1.5035, 3.424346], [5.089994, 0.0, 3.608153], [12.355935, 1.5035, 3.68811], [14.669262, -0.0, 3.665642], [7.495305, 1.5035, 3.642866], [5.008278, 0.0, 0.000463], [12.252828, 1.5035, 0.022596], [12.999359, -0.0, 4.649708], [5.754809, 1.5035, 4.627576], [14.579031, -0.0, 1.806134], [7.297231, 1.5035, 1.777911], [3.428606, 0.0, 2.844038], [10.710405, 1.5035, 2.872261]]}}, {"material": "β-Al₀.₇₅In₀.₂₅GaO₃", "is_an_ordered_model_of_an_alloy": true, "strains_along_the_cell_vectors_in_the_plane_percent": [-1.28, -0.99], "principal_strains_in_the_plane_percent": [-1.28, -0.99], "strain_along_the_growth_percent": 0.88, "mean_bonds_A": {"In–O": 2.125, "Al–O": 1.94, "Ga–O in tetrahedra": 1.842}, "electronic_permittivity_r2scan": 3.49, "share_of_exact_exchange": 0.287, "orbitals_of_the_edges_r2scan": {"valence": {"O 2p": 0.979, "Ga 4p": 0.006}, "conduction": {"O 2s": 0.294, "O 2p": 0.074, "In 5s": 0.152, "Al 3s": 0.119, "Ga 4s": 0.343, "Ga 4p": 0.011}}, "gap_eV": {"r²SCAN": 3.381, "HSE06": 4.491, "dielectric-dependent hybrid": 5.601, "that hybrid with spin–orbit coupling": 5.602}, "structure_before_relaxing_A": {"symbols": ["O", "O", "O", "O", "O", "O", "O", "O", "O", "O", "O", "O", "In", "Al", "Al", "Al", "Ga", "Ga", "Ga", "Ga"], "cell": [[14.598322, 0.0, 0.0], [0.0, 3.007, 0.0], [3.443209, 0.0, 4.704385]], "positions": [[3.272686, 0.0, 1.020852], [10.571847, 1.5035, 1.020852], [12.947105, 0.0, 1.034965], [5.647944, 1.5035, 1.034965], [8.153218, 0.0, 1.246662], [15.452379, 1.5035, 1.246662], [9.888313, 0.0, 3.457723], [2.589152, 1.5035, 3.457723], [5.094426, 0.0, 3.66942], [12.393587, 1.5035, 3.66942], [14.768845, 0.0, 3.683533], [7.469684, 1.5035, 3.683533], [4.984089, 0.0, 0.028226], [12.28325, 1.5035, 0.028226], [13.057442, 0.0, 4.676159], [5.758281, 1.5035, 4.676159], [14.610108, 0.0, 1.811188], [7.310947, 1.5035, 1.811188], [3.431422, 0.0, 2.893197], [10.730583, 1.5035, 2.893197]]}, "structure_after_relaxing_A": {"symbols": ["O", "O", "O", "O", "O", "O", "O", "O", "O", "O", "O", "O", "In", "Al", "Al", "Al", "Ga", "Ga", "Ga", "Ga"], "cell": [[14.598322, 0.0, 0.0], [0.0, 3.007, 0.0], [3.438463, 0.0, 4.713251]], "positions": [[3.088301, -0.0, 1.050791], [10.623911, 1.5035, 0.940592], [12.883231, -0.0, 1.000894], [5.709595, 1.5035, 1.228892], [8.284738, 0.0, 1.202531], [15.387336, 1.5035, 1.24353], [10.065451, 0.0, 3.362074], [2.497488, 1.5035, 3.511565], [4.968555, -0.0, 3.791501], [12.50933, 1.5035, 3.714741], [14.774888, -0.0, 3.70681], [7.302343, 1.5035, 3.65933], [5.003748, 0.0, -0.003113], [12.267909, 1.5035, -0.020957], [13.136319, 0.0, 4.688535], [5.616277, 1.5035, 4.723009], [14.532326, -0.0, 1.837214], [7.416849, 1.5035, 1.808651], [3.359668, -0.0, 2.90575], [10.93958, 1.5035, 2.780167]]}}], "superlattice": {"thicknesses_A": {"β-Al₀.₅Ga₁.₅O₃": 14.0, "β-Al₀.₇₅In₀.₂₅GaO₃": 14.1}, "atoms_held": [1, 4, 7, 10, 13, 16, 19, 22, 25, 28, 31, 34, 37, 40, 43, 46, 49, 52, 55, 58, 61, 64, 67, 70, 73, 76, 79, 82, 85, 88, 91, 94, 97, 100, 103, 106, 109, 112, 115, 118], "structure_before_relaxing_A": {"symbols": ["O", "O", "O", "O", "O", "O", "O", "O", "O", "O", "O", "O", "O", "O", "O", "O", "O", "O", "O", "O", "O", "O", "O", "O", "O", "O", "O", "O", "O", "O", "O", "O", "O", "O", "O", "O", "Al", "Al", "Al", "Ga", "Ga", "Ga", "Al", "Al", "Al", "Ga", "Ga", "Ga", "Ga", "Ga", "Ga", "Ga", "Ga", "Ga", "Ga", "Ga", "Ga", "Ga", "Ga", "Ga", "O", "O", "O", "O", "O", "O", "O", "O", "O", "O", "O", "O", "O", "O", "O", "O", "O", "O", "O", "O", "O", "O", "O", "O", "O", "O", "O", "O", "O", "O", "O", "O", "O", "O", "O", "O", "In", "In", "In", "Al", "Al", "Al", "Al", "Al", "Al", "Al", "Al", "Al", "Ga", "Ga", "Ga", "Ga", "Ga", "Ga", "Ga", "Ga", "Ga", "Ga", "Ga", "Ga"], "cell": [[14.598322, 0.0, 0.0], [0.0, 3.007, 0.0], [5.945009, 0.0, 28.090269]], "positions": [[3.338374, 0.0, 0.98453], [6.747688, 0.0, 5.634702], [10.157002, 0.0, 10.284874], [10.512331, 1.5035, 1.007306], [13.921645, 1.5035, 5.657478], [2.732637, 1.5035, 10.30765], [12.917642, 0.0, 1.042019], [1.728634, 0.0, 5.692191], [5.137948, 0.0, 10.342363], [5.651701, 1.5035, 0.962062], [9.061015, 1.5035, 5.612234], [12.470329, 1.5035, 10.262406], [8.175895, 0.0, 1.195284], [11.585209, 0.0, 5.845456], [14.994523, 0.0, 10.495628], [0.858552, 1.5035, 1.225825], [4.267866, 1.5035, 5.875997], [7.67718, 1.5035, 10.526169], [9.831742, 0.0, 3.454888], [13.241056, 0.0, 8.10506], [16.65037, 0.0, 12.755232], [2.550763, 1.5035, 3.424346], [5.960077, 1.5035, 8.074518], [9.369391, 1.5035, 12.72469], [5.089994, 0.0, 3.608153], [8.499308, 0.0, 8.258325], [11.908622, 0.0, 12.908497], [12.355935, 1.5035, 3.68811], [15.765249, 1.5035, 8.338282], [4.576241, 1.5035, 12.988454], [14.669262, 0.0, 3.665642], [3.480254, 0.0, 8.315814], [6.889568, 0.0, 12.965986], [7.495305, 1.5035, 3.642866], [10.904619, 1.5035, 8.293038], [14.313933, 1.5035, 12.94321], [5.008278, 0.0, 0.000463], [8.417592, 0.0, 4.650635], [11.826906, 0.0, 9.300807], [12.252828, 1.5035, 0.022596], [1.06382, 1.5035, 4.672768], [4.473134, 1.5035, 9.32294], [12.999359, 0.0, 4.649708], [16.408673, 0.0, 9.29988], [5.219665, 0.0, 13.950052], [5.754809, 1.5035, 4.627576], [9.164123, 1.5035, 9.277748], [12.573437, 1.5035, 13.92792], [14.579031, 0.0, 1.806134], [3.390023, 0.0, 6.456306], [6.799337, 0.0, 11.106478], [7.297231, 1.5035, 1.777911], [10.706545, 1.5035, 6.428083], [14.115859, 1.5035, 11.078255], [3.428606, 0.0, 2.844038], [6.83792, 0.0, 7.49421], [10.247234, 0.0, 12.144382], [10.710405, 1.5035, 2.872261], [14.119719, 1.5035, 7.522433], [2.930711, 1.5035, 12.172605], [13.316243, 0.0, 15.001307], [16.754706, 0.0, 19.714558], [5.594847, 0.0, 24.427809], [6.253531, 1.5035, 14.891108], [9.691994, 1.5035, 19.604359], [13.130457, 1.5035, 24.31761], [8.512851, 0.0, 14.95141], [11.951314, 0.0, 19.664661], [15.389777, 0.0, 24.377912], [15.937537, 1.5035, 15.179408], [4.777678, 1.5035, 19.892659], [8.216141, 1.5035, 24.60591], [3.914358, 0.0, 15.153047], [7.352821, 0.0, 19.866298], [10.791284, 0.0, 24.579549], [11.016956, 1.5035, 15.194046], [14.455419, 1.5035, 19.907297], [17.893882, 1.5035, 24.620548], [5.695071, 0.0, 17.31259], [9.133534, 0.0, 22.025841], [12.571997, 0.0, 26.739092], [12.72543, 1.5035, 17.462081], [16.163893, 1.5035, 22.175332], [19.602356, 1.5035, 26.888583], [15.196497, 0.0, 17.742017], [18.63496, 0.0, 22.455268], [7.475101, 0.0, 27.168519], [8.13895, 1.5035, 17.665257], [11.577413, 1.5035, 22.378508], [15.015876, 1.5035, 27.091759], [10.404508, 0.0, 17.657326], [13.842971, 0.0, 22.370577], [17.281434, 0.0, 27.083828], [17.530285, 1.5035, 17.609846], [6.370426, 1.5035, 22.323097], [9.808889, 1.5035, 27.036348], [15.23169, 0.0, 13.947403], [4.071831, 0.0, 18.660654], [7.510294, 0.0, 23.373905], [7.897529, 1.5035, 13.929559], [11.335992, 1.5035, 18.64281], [14.774455, 1.5035, 23.356061], [8.765939, 0.0, 18.639051], [12.204402, 0.0, 23.352302], [15.642865, 0.0, 28.065553], [15.844219, 1.5035, 18.673525], [19.282682, 1.5035, 23.386776], [2.177814, 1.5035, 0.009758], [10.161946, 0.0, 15.78773], [13.600409, 0.0, 20.500981], [17.038872, 0.0, 25.214232], [17.644791, 1.5035, 15.759167], [6.484932, 1.5035, 20.472418], [9.923395, 1.5035, 25.185669], [13.58761, 0.0, 16.856266], [17.026073, 0.0, 21.569517], [5.866214, 0.0, 26.282768], [6.5692, 1.5035, 16.730683], [10.007663, 1.5035, 21.443934], [13.446126, 1.5035, 26.157185]]}, "structure_after_relaxing_A": {"symbols": ["O", "O", "O", "O", "O", "O", "O", "O", "O", "O", "O", "O", "O", "O", "O", "O", "O", "O", "O", "O", "O", "O", "O", "O", "O", "O", "O", "O", "O", "O", "O", "O", "O", "O", "O", "O", "Al", "Al", "Al", "Ga", "Ga", "Ga", "Al", "Al", "Al", "Ga", "Ga", "Ga", "Ga", "Ga", "Ga", "Ga", "Ga", "Ga", "Ga", "Ga", "Ga", "Ga", "Ga", "Ga", "O", "O", "O", "O", "O", "O", "O", "O", "O", "O", "O", "O", "O", "O", "O", "O", "O", "O", "O", "O", "O", "O", "O", "O", "O", "O", "O", "O", "O", "O", "O", "O", "O", "O", "O", "O", "In", "In", "In", "Al", "Al", "Al", "Al", "Al", "Al", "Al", "Al", "Al", "Ga", "Ga", "Ga", "Ga", "Ga", "Ga", "Ga", "Ga", "Ga", "Ga", "Ga", "Ga"], "cell": [[14.598322, 0.0, 0.0], [0.0, 3.007, 0.0], [5.945009, 0.0, 28.090269]], "positions": [[3.287843, 0.0, 0.942179], [6.747688, 0.0, 5.634702], [10.137872, 0.0, 10.29221], [10.498357, 1.5035, 0.990757], [13.921645, 1.5035, 5.657478], [2.748015, 1.5035, 10.262459], [12.919453, 0.0, 1.030605], [1.728634, 0.0, 5.692191], [5.1202, 0.0, 10.367416], [5.640295, 1.5035, 0.945854], [9.061015, 1.5035, 5.612234], [12.442876, 1.5035, 10.238562], [8.160703, 0.0, 1.173669], [11.585209, 0.0, 5.845456], [15.00548, 0.0, 10.511144], [0.906609, 1.5035, 1.200786], [4.267866, 1.5035, 5.875997], [7.658617, 1.5035, 10.50927], [9.825006, 0.0, 3.445694], [13.241056, 0.0, 8.10506], [16.892689, 0.0, 12.666249], [2.55582, 1.5035, 3.424505], [5.960077, 1.5035, 8.074518], [9.300102, 1.5035, 12.743271], [5.074991, 0.0, 3.592285], [8.499308, 0.0, 8.258325], [11.799488, 0.0, 12.961114], [12.343653, 1.5035, 3.688365], [15.765249, 1.5035, 8.338282], [4.725362, 1.5035, 12.987091], [14.669348, 0.0, 3.646491], [3.480254, 0.0, 8.315814], [6.995469, 0.0, 12.973929], [7.487825, 1.5035, 3.635719], [10.904619, 1.5035, 8.293038], [14.124878, 1.5035, 12.872669], [4.981008, 0.0, -0.005499], [8.417592, 0.0, 4.650635], [11.807887, 0.0, 9.284469], [12.241615, 1.5035, -0.001484], [1.06382, 1.5035, 4.672768], [4.47647, 1.5035, 9.292812], [12.998182, 0.0, 4.632278], [16.408673, 0.0, 9.29988], [5.338314, 0.0, 13.956052], [5.7433, 1.5035, 4.608751], [9.164123, 1.5035, 9.277748], [12.432488, 1.5035, 13.9922], [14.603741, 0.0, 1.766146], [3.390023, 0.0, 6.456306], [6.799643, 0.0, 11.119811], [7.289053, 1.5035, 1.766105], [10.706545, 1.5035, 6.428083], [14.083032, 1.5035, 11.020544], [3.410557, 0.0, 2.805842], [6.83792, 0.0, 7.49421], [10.17518, 0.0, 12.15611], [10.705, 1.5035, 2.855277], [14.119719, 1.5035, 7.522433], [3.140595, 1.5035, 12.078872], [13.359873, 0.0, 15.047213], [16.754706, 0.0, 19.714558], [5.612783, 0.0, 24.421812], [6.269767, 1.5035, 14.912216], [9.691994, 1.5035, 19.604359], [13.115157, 1.5035, 24.366829], [8.516251, 0.0, 14.959261], [11.951314, 0.0, 19.664661], [15.404102, 0.0, 24.354025], [15.939, 1.5035, 15.182945], [4.777678, 1.5035, 19.892659], [8.243991, 1.5035, 24.631456], [3.928796, 0.0, 15.181862], [7.352821, 0.0, 19.866298], [10.781256, 0.0, 24.561377], [10.970303, 1.5035, 15.227674], [14.455419, 1.5035, 19.907297], [17.908823, 1.5035, 24.635594], [5.70731, 0.0, 17.330719], [9.133534, 0.0, 22.025841], [12.335127, 0.0, 26.837825], [12.724547, 1.5035, 17.467849], [16.163893, 1.5035, 22.175332], [19.669502, 1.5035, 26.870006], [15.213045, 0.0, 17.756121], [18.63496, 0.0, 22.455268], [7.578865, 0.0, 27.125356], [8.156393, 1.5035, 17.66192], [11.577413, 1.5035, 22.378508], [14.869804, 1.5035, 27.09973], [10.40851, 0.0, 17.677761], [13.842971, 0.0, 22.370577], [17.173285, 0.0, 27.07732], [17.533319, 1.5035, 17.61571], [6.370426, 1.5035, 22.323097], [9.983535, 1.5035, 27.098068], [15.240278, 0.0, 13.940256], [4.071831, 0.0, 18.660654], [7.528273, 0.0, 23.389557], [7.911863, 1.5035, 13.953774], [11.335992, 1.5035, 18.64281], [14.776702, 1.5035, 23.383731], [8.769257, 0.0, 18.657316], [12.204402, 0.0, 23.352302], [15.524977, 0.0, 28.066485], [15.856607, 1.5035, 18.691251], [19.282682, 1.5035, 23.386776], [2.315185, 1.5035, -0.053454], [10.13533, 0.0, 15.831912], [13.600409, 0.0, 20.500981], [17.033394, 0.0, 25.2022], [17.641875, 1.5035, 15.766059], [6.484932, 1.5035, 20.472418], [9.958696, 1.5035, 25.233023], [13.605466, 0.0, 16.89723], [17.026073, 0.0, 21.569517], [5.935507, 0.0, 26.270801], [6.574328, 1.5035, 16.751173], [10.007663, 1.5035, 21.443934], [13.24237, 1.5035, 26.252088]]}}, "run_times": ["r²SCAN relaxation of a strained layer in the DFT code, 2 runs (20 atoms): 19 to 36 s each on 16 vCPUs (AMD EPYC).", "r²SCAN bands and permittivity of a strained layer in the DFT code, 2 runs (20 atoms): 82 to 104 s each on 16 vCPUs (Intel Xeon).", "r²SCAN, HSE06, dielectric-dependent hybrid and spin–orbit levels of a strained layer in the DFT code, 2 runs (20 atoms): 35 to 91 s each on 16 vCPUs (AMD EPYC, Intel Xeon).", "r²SCAN relaxation of the superlattice (120 atoms): 55 s on 16 vCPUs (AMD EPYC)."]}